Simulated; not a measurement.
{"series": "The cleavage of D0₂₂ TaAl3", "what_changes": "the plane", "about": "These values are gathered from the members' own records, and the series may have further members that aren't given here. A pair of members is compared in the methods that have both. The methods disagree on it if two put it in opposite orders, each by more than any stated margin, and it's otherwise too close to tell if one is within that margin. Signs are counted likewise. A percentage is null where the mean size is within the margin. Agreement between methods doesn't show that they're right.", "quantities": [{"quantity": "the lowest relaxed work of separation, in J/m²", "methods_and_checks": ["The work of separation is the energy to part the crystal at a cut, per unit area, and so is the sum of the two new faces' energies. The rigid one moves the two sides apart with no atom relaxed, and the traction is its slope with the opening. r²SCAN relaxed a member in VASP 6.6.1 (a patched build), and any other functional is a single point on its structures, strained to its own lattice but for HSE06 and r²SCAN+rVV10. The main method missed its check against published measurements, most of them taken from abstracts or at second hand: Griffith's toughness was off by 64% (1.3 MPa√m) at the median of 12 measured planes of metallic crystals, and too low in 9, as plastic flow adds to the real one, and the order was right in 60% of the pairs whose measurements differ by over 30%. The plane of lowest toughness was one that is seen to cleave most readily in 36 of 47 crystals."], "members": [{"member": "(0 0 1)", "r2SCAN": 4.45, "PBEsol": 4.41, "RPBE": 3.74, "r2SCAN+rVV10": 4.84}, {"member": "(1 0 1)", "note": "From either of two starts, a single point for PBEsol's value kept under half the moments of the state that it repeats, so it may be another magnetic state's. From either of two starts, a single point for RPBE's value kept under half the moments of the state that it repeats, so it may be another magnetic state's. r²SCAN gave the host's atoms at the faces moments of up to 0.19 μB, though the crystal isn't a magnet. It tends to overstate metals' magnetism.", "r2SCAN": 4.1, "PBEsol": 4.13, "RPBE": 3.47, "r2SCAN+rVV10": 4.49}, {"member": "(1 1 0)", "r2SCAN": 4.07, "PBEsol": 4.11, "RPBE": 3.39, "r2SCAN+rVV10": 4.48}, {"member": "(1 0 0)", "r2SCAN": 4.32, "PBEsol": 4.3, "RPBE": 3.66, "r2SCAN+rVV10": 4.7}], "agreement": {"margin": 0.03, "all methods": {"on_each_member's_sign": {"agree": 4, "disagree": 0}, "on_each_pair's_order": {"agree": 5, "disagree": 0, "too_close_to_tell": 1}}, "PBEsol against r2SCAN": {"on_each_member's_sign": {"agree": 4, "disagree": 0}, "on_each_pair's_order": {"agree": 5, "disagree": 0, "too_close_to_tell": 1}, "mean_difference": 0.0025, "mean_absolute_difference_as_percent_of_the_mean_size": 0.8, "mean_absolute_difference_in_changes_between_members_as_percent_of_their_mean_size": 21.3}, "RPBE against r2SCAN": {"on_each_member's_sign": {"agree": 4, "disagree": 0}, "on_each_pair's_order": {"agree": 5, "disagree": 0, "too_close_to_tell": 1}, "mean_difference": -0.67, "mean_absolute_difference_as_percent_of_the_mean_size": 15.8, "mean_absolute_difference_in_changes_between_members_as_percent_of_their_mean_size": 19.1}, "r2SCAN+rVV10 against r2SCAN": {"on_each_member's_sign": {"agree": 4, "disagree": 0}, "on_each_pair's_order": {"agree": 5, "disagree": 0, "too_close_to_tell": 1}, "mean_difference": 0.393, "mean_absolute_difference_as_percent_of_the_mean_size": 9.3, "mean_absolute_difference_in_changes_between_members_as_percent_of_their_mean_size": 6.6}}}, {"quantity": "the rigid work of separation, in J/m²", "methods_and_checks": ["The work of separation is the energy to part the crystal at a cut, per unit area, and so is the sum of the two new faces' energies. The rigid one moves the two sides apart with no atom relaxed, and the traction is its slope with the opening. r²SCAN relaxed a member in VASP 6.6.1 (a patched build), and any other functional is a single point on its structures, strained to its own lattice but for HSE06 and r²SCAN+rVV10. The main method missed its check against published measurements, most of them taken from abstracts or at second hand: Griffith's toughness was off by 64% (1.3 MPa√m) at the median of 12 measured planes of metallic crystals, and too low in 9, as plastic flow adds to the real one, and the order was right in 60% of the pairs whose measurements differ by over 30%. The plane of lowest toughness was one that is seen to cleave most readily in 36 of 47 crystals."], "members": [{"member": "(0 0 1)", "r2SCAN": 4.66, "PBEsol": 4.63, "RPBE": 3.95, "r2SCAN+rVV10": 5.05}, {"member": "(1 0 1)", "note": "From either of two starts, a single point for PBEsol's value kept under half the moments of the state that it repeats, so it may be another magnetic state's. From either of two starts, a single point for RPBE's value kept under half the moments of the state that it repeats, so it may be another magnetic state's. r²SCAN gave the host's atoms at the faces moments of up to 0.19 μB, though the crystal isn't a magnet. It tends to overstate metals' magnetism.", "r2SCAN": 4.68, "PBEsol": 4.7, "RPBE": 4.01, "r2SCAN+rVV10": 5.07}, {"member": "(1 1 0)", "r2SCAN": 4.56, "PBEsol": 4.59, "RPBE": 3.87, "r2SCAN+rVV10": 4.96}, {"member": "(1 0 0)", "r2SCAN": 4.42, "PBEsol": 4.42, "RPBE": 3.77, "r2SCAN+rVV10": 4.81}], "agreement": {"margin": 0.03, "all methods": {"on_each_member's_sign": {"agree": 4, "disagree": 0}, "on_each_pair's_order": {"agree": 5, "disagree": 0, "too_close_to_tell": 1}}, "PBEsol against r2SCAN": {"on_each_member's_sign": {"agree": 4, "disagree": 0}, "on_each_pair's_order": {"agree": 5, "disagree": 0, "too_close_to_tell": 1}, "mean_difference": 0.005, "mean_absolute_difference_as_percent_of_the_mean_size": 0.4, "mean_absolute_difference_in_changes_between_members_as_percent_of_their_mean_size": 22.7}, "RPBE against r2SCAN": {"on_each_member's_sign": {"agree": 4, "disagree": 0}, "on_each_pair's_order": {"agree": 5, "disagree": 0, "too_close_to_tell": 1}, "mean_difference": -0.68, "mean_absolute_difference_as_percent_of_the_mean_size": 14.8, "mean_absolute_difference_in_changes_between_members_as_percent_of_their_mean_size": 22.7}, "r2SCAN+rVV10 against r2SCAN": {"on_each_member's_sign": {"agree": 4, "disagree": 0}, "on_each_pair's_order": {"agree": 5, "disagree": 0, "too_close_to_tell": 1}, "mean_difference": 0.393, "mean_absolute_difference_as_percent_of_the_mean_size": 8.6, "mean_absolute_difference_in_changes_between_members_as_percent_of_their_mean_size": 3.4}}}, {"quantity": "the peak of the rigid traction, in GPa", "methods_and_checks": ["The work of separation is the energy to part the crystal at a cut, per unit area, and so is the sum of the two new faces' energies. The rigid one moves the two sides apart with no atom relaxed, and the traction is its slope with the opening. r²SCAN relaxed a member in VASP 6.6.1 (a patched build), and any other functional is a single point on its structures, strained to its own lattice but for HSE06 and r²SCAN+rVV10. The main method missed its check against published measurements, most of them taken from abstracts or at second hand: Griffith's toughness was off by 64% (1.3 MPa√m) at the median of 12 measured planes of metallic crystals, and too low in 9, as plastic flow adds to the real one, and the order was right in 60% of the pairs whose measurements differ by over 30%. The plane of lowest toughness was one that is seen to cleave most readily in 36 of 47 crystals."], "members": [{"member": "(0 0 1)", "r2SCAN": 31.0, "PBEsol": 29.7, "RPBE": 26.8, "r2SCAN+rVV10": 31.7}, {"member": "(1 0 1)", "note": "From either of two starts, a single point for PBEsol's value kept under half the moments of the state that it repeats, so it may be another magnetic state's. From either of two starts, a single point for RPBE's value kept under half the moments of the state that it repeats, so it may be another magnetic state's. r²SCAN gave the host's atoms at the faces moments of up to 0.19 μB, though the crystal isn't a magnet. It tends to overstate metals' magnetism.", "r2SCAN": 28.5, "PBEsol": 26.7, "RPBE": 24.1, "r2SCAN+rVV10": 29.1}, {"member": "(1 1 0)", "r2SCAN": 32.5, "PBEsol": 30.8, "RPBE": 27.6, "r2SCAN+rVV10": 33.1}, {"member": "(1 0 0)", "r2SCAN": 32.1, "PBEsol": 30.1, "RPBE": 27.4, "r2SCAN+rVV10": 32.7}], "agreement": {"margin": 0.3, "all methods": {"on_each_member's_sign": {"agree": 4, "disagree": 0}, "on_each_pair's_order": {"agree": 5, "disagree": 0, "too_close_to_tell": 1}}, "PBEsol against r2SCAN": {"on_each_member's_sign": {"agree": 4, "disagree": 0}, "on_each_pair's_order": {"agree": 6, "disagree": 0}, "mean_difference": -1.7, "mean_absolute_difference_as_percent_of_the_mean_size": 5.5, "mean_absolute_difference_in_changes_between_members_as_percent_of_their_mean_size": 16.8}, "RPBE against r2SCAN": {"on_each_member's_sign": {"agree": 4, "disagree": 0}, "on_each_pair's_order": {"agree": 5, "disagree": 0, "too_close_to_tell": 1}, "mean_difference": -4.55, "mean_absolute_difference_as_percent_of_the_mean_size": 14.7, "mean_absolute_difference_in_changes_between_members_as_percent_of_their_mean_size": 18.3}, "r2SCAN+rVV10 against r2SCAN": {"on_each_member's_sign": {"agree": 4, "disagree": 0}, "on_each_pair's_order": {"agree": 6, "disagree": 0}, "mean_difference": 0.625, "mean_absolute_difference_as_percent_of_the_mean_size": 2.0, "mean_absolute_difference_in_changes_between_members_as_percent_of_their_mean_size": 2.3}}}, {"quantity": "Griffith's toughness at its least, in MPa√m", "methods_and_checks": ["The work of separation is the energy to part the crystal at a cut, per unit area, and so is the sum of the two new faces' energies. The rigid one moves the two sides apart with no atom relaxed, and the traction is its slope with the opening. r²SCAN relaxed a member in VASP 6.6.1 (a patched build), and any other functional is a single point on its structures, strained to its own lattice but for HSE06 and r²SCAN+rVV10. The main method missed its check against published measurements, most of them taken from abstracts or at second hand: Griffith's toughness was off by 64% (1.3 MPa√m) at the median of 12 measured planes of metallic crystals, and too low in 9, as plastic flow adds to the real one, and the order was right in 60% of the pairs whose measurements differ by over 30%. The plane of lowest toughness was one that is seen to cleave most readily in 36 of 47 crystals."], "members": [{"member": "(0 0 1)", "r2SCAN": 1.13}, {"member": "(1 0 1)", "note": "From either of two starts, a single point for PBEsol's value kept under half the moments of the state that it repeats, so it may be another magnetic state's. From either of two starts, a single point for RPBE's value kept under half the moments of the state that it repeats, so it may be another magnetic state's. r²SCAN gave the host's atoms at the faces moments of up to 0.19 μB, though the crystal isn't a magnet. It tends to overstate metals' magnetism.", "r2SCAN": 1.06}, {"member": "(1 1 0)", "r2SCAN": 1.06}, {"member": "(1 0 0)", "r2SCAN": 1.08}]}]}